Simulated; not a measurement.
{"formula": "Ag2TeSe2S", "space_group": "Cc", "property": "band gap", "method": {"name": "HSE06, without phonons or spin–orbit coupling, but for the values that name the coupling", "program": "dft", "known_error": "In our tests on 80 compounds of Cu or Ag, HSE06 missed the measured gap by 0.35 eV on average, and was usually too narrow."}, "notes": ["The change that spin–orbit coupling makes to the gap is from HSE06 made self-consistent with it."], "caution": "The crystal's structure or ground state is in some doubt; see the notes after the results.", "values": {"band_gap_eV": 1.29, "gap_type": "direct", "valence_top_at": "Γ", "conduction_bottom_at": "Γ", "least_direct_gap_eV": 1.29, "band_gap_with_spin_orbit_eV": 1.25, "least_direct_gap_with_spin_orbit_eV": 1.25}, "structure": {"cell": {"a": 6.983, "b": 11.809, "c": 7.485, "beta": 113.1}, "sites": [["Ag", "4a", 0, 0.0753, 0], ["Ag", "4a", 0.0238, 0.2635, 0.5099], ["Te", "4a", 0.4996, 0.0958, 0.4971], ["Se", "4a", 0.2488, 0.3889, 0.8168], ["Se", "4a", 0.2507, 0.0569, 0.7851], ["S", "4a", 0.2896, 0.2554, 0.3453]], "relaxed_in": "r²SCAN+rVV10", "starting_structure": "a calculated one from the Open Quantum Materials Database"}, "ground_state": {"method": "r²SCAN+rVV10", "program": "dft", "energy_above_hull_meV_per_atom": 3, "band_gap_eV": 0.74, "band_gap_with_spin_orbit_eV": 0.71, "magnetic_order": "none"}, "notes_on_the_results": {"notes": ["The remaining notes are on the crystal's structure and ground state.", "The crystal's relaxation moved far from the starting structure."]}, "run_times": {"this_property": ["HSE06 single point with band energies (12 atoms, 63 k-points, bands at 7 k-points): 90 s on 16 vCPUs (AMD EPYC).", "HSE06 single point (12 atoms, 20 k-points): 43 s on 16 vCPUs (Intel Xeon).", "HSE06+SOC single point (12 atoms, 20 k-points): 3.8 min on 16 vCPUs (AMD EPYC).", "Together these used 96 vCPU-minutes."]}}